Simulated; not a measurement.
{"title": "an adsorbed NbF₂ taking F from the terrace, and leaving as NbF₃, on Nb(110) with 4 F on the cell's terrace", "sort": "a metal adatom's uptake of a ligand, and its desorption", "process": "chemical etching, by neutral molecules or atoms in a vacuum, with no ions, light or solvent", "equation": "*NbF₂ + *F → NbF₃(g)", "notation": "A star marks an atom or group that is bound to the metal, and (g) one molecule in the gas. The adatom is written with every ligand that touches it, whether or not that also touches the terrace.", "surface": "Nb(110), with one Nb adatom as *NbF₂, and 4 further F on the terrace in each cell (3.3 per nm²). A learned potential relaxed 240 arrangements, and DFT 3 of the lowest that have just those ligands on the adatom, a further F near it and a whole terrace. The lowest that kept those ligands and the terrace in DFT began the search for paths. But the energies count from a form that r²SCAN+rVV10 puts about 0.11 eV lower. It came from a later check, which compared the minima that DFT had already met with any new ones that a learned potential proposed and DFT relaxed, with the further F at any distance. Another may be lower still.", "series": [{"series": "A metal's adatom takes a ligand from the terrace and desorbs (the element that it takes: F; the atoms of that element that it already has: 2; its other ligands, which are O atoms: 0; the atoms of that element on the cell's terrace: 4)", "what_changes": "the metal and its face", "here": "Nb on Nb(110)"}, {"series": "A metal's adatom takes a ligand from the terrace and desorbs (the metal and its face: Nb on Nb(110); the atoms of that element that it already has: 2; its other ligands, which are O atoms: 0; the atoms of that element on the cell's terrace: 4)", "what_changes": "the element that it takes", "here": "F"}, {"series": "A metal's adatom takes a ligand from the terrace and desorbs (the metal and its face: Nb on Nb(110); the element that it takes: F; its other ligands, which are O atoms: 0; the atoms of that element on the cell's terrace: 4)", "what_changes": "the atoms of that element that it already has", "here": 2}, {"series": "A metal's adatom takes a ligand from the terrace and desorbs (the metal and its face: Nb on Nb(110); the element that it takes: F; the atoms of that element that it already has: 2; the atoms of that element on the cell's terrace: 4)", "what_changes": "its other ligands, which are O atoms", "here": 0}, {"series": "A metal's adatom takes a ligand from the terrace and desorbs (the metal and its face: Nb on Nb(110); the element that it takes: F; the atoms of that element that it already has: 2; its other ligands, which are O atoms: 0)", "what_changes": "the atoms of that element on the cell's terrace", "here": 4}], "method": {"slab": "The slab was cut from the bulk crystal, with 4 atomic layers. The lowest 2 are held at the bulk's places. For this record DFT relaxed all but the 32 held atoms of the slab's 71 (Nb₆₅F₆), in a periodic cell of 11.41 by 11.41 Å at 109° (1.23 nm²) that is 22.5 Å high.", "dft": "Plane-wave PAW DFT, with a cutoff of 570 eV (around which the plane waves fade out), a 3×3 mesh of k-points centred on Γ, Gaussian smearing of 0.2 eV and a dipole correction. Each gas is one molecule in a box, at the same cutoff. Structures were converged on r²SCAN+rVV10's own forces, to 0.03 eV/Å unless a doubt says otherwise, by our optimiser, in which a learned potential only chooses the next point. Each energy is then a single point with a search for lower electronic states, magnetic ones included. The values in rev-vdW-DF2 and RPBE are such single points on r²SCAN+rVV10's structures, and not those methods' own minima or saddles. RPBE has no dispersion term, so can put a state that dispersion binds, as it does a large adsorbed molecule, far too high.", "search": "Paths were searched with the potential PET-MAD (PET-MAD-S 1.6, learned from r²SCAN without spin), with D3(BJ) added. From 4 choices of reacting atoms it relaxed 383 poses with the bonds half made, tried to climb from 18 of them to saddles, and drove the bonds from 40 other starts, and found 49 paths, repeats included. The choices were of these sorts: with F pulled along the terrace; with F pulled off the terrace. 6 of the lowest paths were then tried in DFT. The record gives the lowest, preferring those without side reactions. Each saddle has a negative curvature in DFT, and was followed down on both sides. A lower path, or another reaction altogether, may exist. Beside those counts, a second search from 47 new starts, with another learned potential, offered DFT three further paths. The path that is given came from it. A further search with the first potential set a terrace's F down all around the group, and pulled it in from 4 places where it came to rest. That gave no path, or none that looked clearly better, for DFT to follow. The path leaves out a move of over 1 Å on the terrace. So a learned potential tried 259 hops, turns and uptakes, in search of a whole route, with any minima that the terrace's symmetry or an exchange of like atoms relates taken as one. DFT sized 1 route, by a few steps of relaxation at new minima, and across the proposed modes of new saddles.", "zero_point_terms": "They are harmonic, from the vibrations of 8 atoms at and around the reacting bonds, with all the others held.", "warnings": "The optimiser's points go through the program's interface for dynamics, which can warn of a trajectory's energy whenever the search jumps to an unrelated structure. A real change of electronic state at a given structure shows against its single point, and is then listed as a doubt."}, "known_errors": ["This sort of step hasn't been checked against measurements. In a related check of 14 measured bonds of H, O, Cl and I atoms to metals, r²SCAN+rVV10 overbound by a mean 12% (28% in the four with a halogen), where RPBE erred by 5%.", "In 25 such steps whose site and path were searched again, from other seeds and harder, the barrier moved by a mean 0.09 eV (16%). It fell by 0.1 to 0.2 eV in four, and rose by 0.1 to 0.5 eV in six. ", "Energies are electronic ones, extrapolated to no smearing, with no zero-point, thermal or entropy terms and no spin–orbit coupling. They hold for this slab and coverage, and the slab's size wasn't varied for this case.", "The adatom stands for one that a step edge, an ion or earlier etching has supplied, and the cost of making it isn't included. Real metals often etch through a thicker reacted layer, or as dimers and trimers, which weren't calculated."], "doubts": ["The leaving molecule has an open shell, for which semilocal DFT without spin–orbit coupling is less sure. That bears only on the energies to the gas."], "reacting_bonds": {"mechanism_searched": "The adatom binds one more F, which may also stay bound to the terrace. The path ends at the adsorbed NbF₃, if that has a minimum, and the desorption is then given only as an energy.", "bonds_to_form": ["Nb65–F68"], "bonds_free_to_break_or_stay": ["Nb52–F68", "Nb64–F68", "Nb63–F68"]}, "outcome": "One saddle was found on the path. The step's largest rise is from the surface before the step to the products apart. The barrier counts from before a move of 1.9 Å to the path's start, whose own saddle wasn't located. At the path's end the new ligand is on 1 terrace atom.", "values": [{"quantity": "barrier", "definition": "The energy of the saddle less that of the surface before the step. The path itself starts 0.12 eV above the latter, and no saddle between those two was converged.", "eV": {"r²SCAN+rVV10": 0.85, "rev-vdW-DF2": 0.8, "RPBE": 0.79}, "agreement": "The slab's 2 methods with dispersion span 0.05 eV, or 6% of r²SCAN+rVV10's value.", "zero_point_term_to_add_eV": {"r²SCAN+rVV10": -0.01}}, {"quantity": "reverse barrier", "definition": "The energy of the saddle less that of the path's end.", "eV": {"r²SCAN+rVV10": 0.09, "rev-vdW-DF2": 0.12, "RPBE": 0.16}, "agreement": "The slab's 2 methods with dispersion span 0.03 eV.", "zero_point_term_to_add_eV": {"r²SCAN+rVV10": -0.01}}, {"quantity": "largest rise", "definition": "Each method's own largest rise from one state to a later one, between the reactants and the products, among the states that it calculated. In r²SCAN+rVV10 it's from the surface before the step to the products apart.", "eV": {"r²SCAN+rVV10": 4.68, "rev-vdW-DF2": 4.31, "RPBE": 3.02}, "agreement": "The slab's 2 methods with dispersion span 0.37 eV, or 8% of r²SCAN+rVV10's value.", "zero_point_term_to_add_eV": {"r²SCAN+rVV10": -0.06}}, {"quantity": "reaction energy", "definition": "The energy of the products apart less that of the surface before the step. It's negative where the step releases energy. The surface after is the lowest of 3 relaxed forms.", "eV": {"r²SCAN+rVV10": 4.68, "rev-vdW-DF2": 4.31, "RPBE": 3.02}, "agreement": "The slab's 2 methods with dispersion agree on the sign, and span 0.37 eV, or 8% of r²SCAN+rVV10's value. RPBE, without dispersion, has the same sign as r²SCAN+rVV10.", "zero_point_term_to_add_eV": {"r²SCAN+rVV10": -0.06}}, {"quantity": "reaction energy before anything leaves", "definition": "The energy of the path's end less that of the surface before the step. The path's end may not be the adsorbed product's lowest form.", "eV": {"r²SCAN+rVV10": 0.76, "rev-vdW-DF2": 0.68, "RPBE": 0.63}, "agreement": "The slab's 2 methods with dispersion agree on the sign, and span 0.08 eV, or 11% of r²SCAN+rVV10's value. RPBE, without dispersion, has the same sign as r²SCAN+rVV10.", "zero_point_term_to_add_eV": {"r²SCAN+rVV10": 0.0}}, {"quantity": "desorption energy of what leaves", "definition": "The energy of the products apart less that of the path's end. It includes the surface's relaxation afterwards, and no barrier to it was searched for. The path's end may not be the adsorbed product's lowest form.", "eV": {"r²SCAN+rVV10": 3.92, "rev-vdW-DF2": 3.63, "RPBE": 2.39}, "agreement": "The slab's 2 methods with dispersion agree on the sign, and span 0.29 eV, or 7% of r²SCAN+rVV10's value. RPBE, without dispersion, has the same sign as r²SCAN+rVV10.", "zero_point_term_to_add_eV": {"r²SCAN+rVV10": -0.06}}], "rate_constants": {"about": "log₁₀ of rates in s⁻¹ over one saddle at one site, by harmonic transition-state theory. Each takes its method's energies, and r²SCAN+rVV10's quantum vibrations of the atoms that the zero-point terms cover, with those under 50 cm⁻¹ raised to that. The spread is that of the methods with dispersion. It isn't the whole error, since tunnelling, other paths, anharmonic motion and the other atoms' entropy are left out. None is given where a barrier is too low for the theory, or from a molecule that the method binds by under 3kT. They haven't been checked against measurements, and aren't rates of growth or etching.", "tables": [{"of": "From the surface before the step over the saddle. The products lie above this saddle, so the whole step can be far slower.", "rates": [{"celsius": 25, "log10_per_second": {"r²SCAN+rVV10": -1.7, "rev-vdW-DF2": -0.8, "RPBE": -0.5}, "spread_in_decades": 0.9}, {"celsius": 250, "log10_per_second": {"r²SCAN+rVV10": 4.5, "rev-vdW-DF2": 5.0, "RPBE": 5.2}, "spread_in_decades": 0.5}, {"celsius": 600, "log10_per_second": {"r²SCAN+rVV10": 7.8, "rev-vdW-DF2": 8.1, "RPBE": 8.2}, "spread_in_decades": 0.3}]}, {"of": "Backwards from the path's end over the saddle.", "rates": [{"celsius": 25, "log10_per_second": {"r²SCAN+rVV10": 11.1, "rev-vdW-DF2": 10.6, "RPBE": 10.0}, "spread_in_decades": 0.5}, {"celsius": 250, "log10_per_second": {"r²SCAN+rVV10": 11.7, "rev-vdW-DF2": 11.4, "RPBE": 11.1}, "spread_in_decades": 0.3}, {"celsius": 600, "log10_per_second": {"r²SCAN+rVV10": 12.1, "rev-vdW-DF2": 11.9, "RPBE": 11.7}, "spread_in_decades": 0.2}]}]}, "notes": ["In the surface after the step the other adsorbed F atoms are in the lowest arrangement that was relaxed for this record, so the energies to the gas include their rearranging.", "A separate search found no form of the adsorbed product that lies more than 0.05 eV below the path's end in r²SCAN+rVV10."], "states": {"about": "All of these are r²SCAN+rVV10's, unless a key names another method. An atom's number is its place in the cell, and a bonded neighbour is any atom within about 1.3 times the sum of the covalent radii, which at a saddle can be a mere contact. Energies count from the surface before the step, with any arriving gas far away. An imaginary wavenumber is from DFT's curvature along a direction that the optimiser's model gave, so its size is a lower limit. Atoms' moments are Hirshfeld's. Where a molecule has no bound empty level, its LUMO is a state of its box. A d band's centre is taken from 10 eV below the Fermi level to 5 eV above. The dipole is the whole cell's, and is positive where its positive end is on top.", "in_order": [{"state": "the surface before the step", "is": "a minimum", "energy_eV": 0.0, "lengths_Å": {"Nb65–F68": 5.22, "Nb52–F68": 4.0, "Nb64–F68": 2.22, "Nb63–F68": 2.25}, "bonded_neighbours_Å": {"Nb52": "11 Nb at 2.63 to 3.32", "Nb63": "F68 2.25, 10 Nb at 2.72 to 3.32", "Nb64": "F68 2.22, 10 Nb at 2.78 to 3.31", "Nb65": "F67 2.05, F66 2.05, Nb53 2.63, Nb52 2.63, Nb49 2.90, Nb56 2.90", "F68": "Nb64 2.22, Nb59 2.22, Nb63 2.25"}, "bader_charges_e": {"Nb52": -0.04, "Nb63": 0.14, "Nb64": 0.18, "Nb65": 0.76, "F68": -0.79}, "work_function_eV": 4.27, "d_band_centres_from_the_fermi_level_eV": {"Nb52": 0.74, "Nb63": 0.8, "Nb64": 0.69, "Nb65": 0.53}, "dipole_e_Å": 0.3}, {"state": "the path's start", "is": "a minimum", "energy_eV": 0.12, "lengths_Å": {"Nb65–F68": 3.64, "Nb52–F68": 2.21, "Nb64–F68": 2.27, "Nb63–F68": 2.19}, "other_bonds_since_the_reactants": "Nb51–F71, Nb56–F69 and Nb63–F71 formed, and Nb57–F71, Nb58–F71, Nb59–F68 and Nb59–F69 parted"}, {"state": "the saddle", "is": "a saddle", "energy_eV": 0.85, "lengths_Å": {"Nb65–F68": 2.17, "Nb52–F68": 2.19, "Nb64–F68": 2.75, "Nb63–F68": 3.4}, "angles_deg": {"Nb52–F68–Nb65": 72, "Nb64–F68–Nb65": 124, "Nb63–F68–Nb65": 139}, "imaginary_wavenumber_per_cm": 82, "bonded_neighbours_Å": {"Nb52": "F68 2.19, 11 Nb at 2.57 to 3.33", "Nb63": "F71 2.22, 10 Nb at 2.70 to 3.33", "Nb64": "10 Nb at 2.69 to 3.45", "Nb65": "F66 2.02, F67 2.07, F68 2.17, Nb52 2.57, Nb53 2.75, Nb49 2.91, Nb56 2.95", "F68": "Nb65 2.17, Nb52 2.19"}, "bader_charges_e": {"Nb52": 0.28, "Nb63": 0.17, "Nb64": -0.04, "Nb65": 1.07, "F68": -0.77}, "work_function_eV": 4.28, "dipole_e_Å": 0.3, "other_bonds_since_the_reactants": "Nb51–F71, Nb56–F69 and Nb63–F71 formed, and Nb57–F71, Nb58–F71, Nb59–F68 and Nb59–F69 parted"}, {"state": "the path's end", "is": "a minimum", "energy_eV": 0.76, "lengths_Å": {"Nb65–F68": 2.07, "Nb52–F68": 2.17, "Nb64–F68": 3.55, "Nb63–F68": 3.81}, "bonded_neighbours_Å": {"Nb52": "F68 2.17, 11 Nb at 2.67 to 3.39", "Nb63": "F71 2.22, 10 Nb at 2.69 to 3.39", "Nb64": "10 Nb at 2.69 to 3.38", "Nb65": "F66 2.03, F67 2.04, F68 2.07, Nb53 2.66, Nb52 2.67, Nb49 2.91, Nb56 2.96", "F68": "Nb65 2.07, Nb52 2.17"}, "bader_charges_e": {"Nb52": 0.35, "Nb63": 0.14, "Nb64": -0.14, "Nb65": 1.16, "F68": -0.74}, "work_function_eV": 4.33, "dipole_e_Å": 0.26, "other_bonds_since_the_reactants": "Nb51–F71, Nb56–F69 and Nb63–F71 formed, and Nb57–F71, Nb58–F71, Nb59–F68 and Nb59–F69 parted"}, {"state": "the surface after the step", "is": "a minimum", "bonded_neighbours_Å": {"Nb52": "10 Nb at 2.73 to 3.30", "Nb63": "F71 2.32, 10 Nb at 2.77 to 3.30", "Nb64": "F70 2.22, 10 Nb at 2.77 to 3.36"}, "bader_charges_e": {"Nb52": -0.08, "Nb63": 0.1, "Nb64": 0.17}, "work_function_eV": 4.5, "dipole_e_Å": 0.14}, {"state": "the leaving gas", "is": "a molecule of NbF₃", "lengths_Å": {"Nb65–F68": 1.88}, "bonded_neighbours_Å": {"Nb65": "F66 1.86, F68 1.88, F67 1.88", "F68": "Nb65 1.88"}, "bader_charges_e": {"Nb65": 2.01, "F68": -0.67}, "moments_muB": {"molecule": 2.0, "Nb65": 1.86}, "homo_lumo_gap_eV": {"r²SCAN+rVV10": 1.34}}]}, "structures": {"about": "Positions in Å of the reacting groups and the atoms that hold them, with the vacuum along +z. The minima and saddles are r²SCAN+rVV10's. The slab is periodic in its plane, so two bonded atoms may be printed a cell apart.", "the path's start": "Nb49 3.84 5.38 13.07; Nb52 4.74 2.68 12.97; Nb53 6.69 5.39 12.76; Nb56 7.59 2.63 13.22; Nb63 2.75 0.04 12.97; Nb64 1.79 2.77 12.89; Nb65 5.80 4.24 14.87; F66 7.38 3.04 15.30; F67 4.08 5.28 15.21; F68 3.24 1.72 14.28", "the saddle": "Nb49 3.87 5.48 13.02; Nb52 4.73 2.64 12.82; Nb53 6.63 5.36 12.82; Nb56 7.54 2.65 13.23; Nb63 2.75 -0.03 12.93; Nb64 1.80 2.71 12.94; Nb65 5.49 3.96 14.90; F66 7.19 2.95 15.34; F67 3.81 5.15 15.10; F68 3.82 2.59 14.81", "the path's end": "Nb49 3.87 5.40 13.06; Nb52 4.75 2.71 12.96; Nb53 6.68 5.39 12.77; Nb56 7.61 2.68 13.22; Nb63 2.74 -0.02 12.90; Nb64 1.81 2.72 12.86; Nb65 5.73 4.19 14.94; F66 7.29 2.94 15.30; F67 4.00 5.26 15.20; F68 4.55 2.50 15.11"}, "run_times": ["search for an adatom's site with the learned potential PET-MAD and D3(BJ), 2 runs (71 atoms): 329 to 706 s each on 16 vCPUs (AMD EPYC, Intel Xeon).", "r²SCAN+rVV10 relaxation, with the learned potential PET-MAD choosing the steps, 11 runs (67 to 71 atoms): 142 to 334 s each on 16 vCPUs (AMD EPYC, AMD EPYC 9755, Intel Xeon).", "r²SCAN+rVV10 single point, with a search for lower electronic states, 14 runs (67 to 71 atoms): 846 to 4,107 s each on 16 vCPUs (AMD EPYC, AMD EPYC 9755, Intel Xeon).", "r²SCAN+rVV10 relaxations of a molecule in the DFT code, from several shapes and spins (4 atoms): 1,035 s on 8 vCPUs (AMD EPYC).", "starts for a second search with the learned potential PET-MAD and D3(BJ), 2 runs (71 atoms): 154 to 248 s each on 8 vCPUs (AMD EPYC, Intel Xeon).", "searches for saddles and their ends with a learned potential, and not DFT, 7 runs (71 atoms): 38 to 85 s each on one shared H100.", "single points on a second search's paths with the learned potential PET-MAD and D3(BJ), 2 runs (71 atoms): 61 to 70 s each on 4 vCPUs (AMD EPYC, Intel Xeon).", "search for the step's paths with the learned potential PET-MAD and D3(BJ), 2 runs (71 atoms): 1,429 to 1,444 s each on 16 vCPUs (AMD EPYC).", "r²SCAN+rVV10 search for saddles and their ends in the DFT code, with the learned potential PET-MAD choosing the steps (71 atoms): 2,678 s on 16 vCPUs (AMD EPYC).", "relaxations with the learned potential PET-MAD and D3(BJ) (67 atoms): 256 s on 8 vCPUs (AMD EPYC).", "r²SCAN+rVV10 relaxation of a molecule in the DFT code, with the learned potential PET-MAD choosing the steps, 2 runs (4 atoms): 421 to 1,001 s each on 8 vCPUs (Intel Xeon).", "r²SCAN+rVV10 single point of a molecule in the DFT code, with a search for lower electronic states, 2 runs (4 atoms): 83 to 238 s each on 8 vCPUs (AMD EPYC, Intel Xeon).", "rev-vdW-DF2 single point of a molecule in the DFT code, with a search for lower electronic states (4 atoms): 74 s on 8 vCPUs (AMD EPYC).", "RPBE single point of a molecule in the DFT code, with a search for lower electronic states (4 atoms): 40 s on 8 vCPUs (AMD EPYC).", "rev-vdW-DF2 single point, with a search for lower electronic states, 2 runs (71 atoms): 449 to 596 s each on 16 vCPUs (AMD EPYC 9755, Intel Xeon 6975P-C).", "RPBE single point, with a search for lower electronic states, 2 runs (71 atoms): 283 to 664 s each on 16 vCPUs (AMD EPYC, AMD EPYC 9755).", "rev-vdW-DF2 single points on 3 structures in the DFT code, with a search for lower electronic states (71 atoms): 1,594 s on 16 vCPUs (Intel Xeon 6975P-C).", "RPBE single points on 3 structures in the DFT code, with a search for lower electronic states (71 atoms): 891 s on 16 vCPUs (AMD EPYC).", "r²SCAN+rVV10 force constants by finite differences in the DFT code, 4 runs (67 to 71 atoms): 943 to 2,871 s each on 16 vCPUs (AMD EPYC, Intel Xeon 6975P-C).", "r²SCAN+rVV10 force constants by finite differences in the DFT code (4 atoms): 395 s on 8 vCPUs (AMD EPYC).", "search for paths from an adatom's other sides with the learned potential PET-MAD and D3(BJ) (71 atoms): 1,494 s on 16 vCPUs (AMD EPYC).", "relaxations with a learned potential, and not DFT (71 atoms): 1 s on one shared H100.", "r²SCAN+rVV10 rough relaxation of a proposed saddle across its mode in the DFT code, with the learned potential PET-MAD choosing the steps, 4 runs (71 atoms): 186 to 235 s each on 16 vCPUs (AMD EPYC 9755, Intel Xeon 6975P-C).", "r²SCAN+rVV10 rough relaxation of a proposed minimum in the DFT code, with the learned potential PET-MAD choosing the steps, 3 runs (71 atoms): 203 to 435 s each on 16 vCPUs (AMD EPYC 9755)."]}